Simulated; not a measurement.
{"formula": "Cu2AuInS4", "space_group": "I-42m", "property": "plasma frequency and Fermi velocity", "method": {"name": "r²SCAN", "program": "The DFT code and BoltzTraP2 26.3.1", "known_error": "In our tests on 28 metals, its plasma frequencies missed the measured ones by 13% in the median and were mostly too high, most of all in the magnets Fe and FeSn, at 1.7 and 2.6 times the measured."}, "notes": ["BoltzTraP2 interpolated the bands from 153 irreducible k-points. The sums over the Fermi surface are at 300 K, without spin–orbit coupling. The plasma frequency is Drude's, unscreened. All electrons are taken to have one mean free path λ, which isn't calculated. Correlations that make electrons heavier are left out."], "values": {"plasma_frequency_eV": 3.33, "rms_fermi_velocity_1e5_m_per_s": 3.36, "resistivity_times_mean_free_path_1e-16_ohm_m2": 16.8, "lowest_plasma_frequency_eV": 3.09, "highest_plasma_frequency_eV": 3.76, "resistivity_times_mean_free_path_along_best_axis_1e-16_ohm_m2": 13.7, "resistivity_times_mean_free_path_along_worst_axis_1e-16_ohm_m2": 18.8}, "structure": {"cell": {"a": 5.425, "c": 11.074}, "sites": [["Cu", "4d", 0, 0.5, 0.25], ["Au", "2a", 0, 0, 0], ["In", "2b", 0, 0, 0.5], ["S", "8i", 0.2464, 0.2464, 0.1402]], "relaxed_in": "r²SCAN", "starting_structure": "a calculated one from the Alexandria database"}, "ground_state": {"method": "r²SCAN", "program": "dft", "energy_above_hull_meV_per_atom": 94, "magnetic_order": "none"}, "notes_on_the_results": {"notes": ["The plasma frequency is 3.09 eV in the ab plane and 3.76 along c, with a root mean square of 3.33. On their own k-mesh, these sums have 0.77 states per eV and atom at the Fermi level.", "The resistivity times λ is 18.8 × 10⁻¹⁶ Ω m² in the ab plane and 13.7 along c, with a harmonic mean of 16.8."]}, "run_times": {"this_property": ["r²SCAN single point with band energies (8 atoms, 288 k-points, bands at 50 k-points): 12 s on 4 vCPUs (AMD EPYC).", "r²SCAN single point with band energies, 2 runs (8 atoms, 288 k-points): 13 s (bands at 153 k-points) and 21 s (bands at 320 k-points) on 16 vCPUs (AMD EPYC).", "BoltzTraP2, band interpolation and Boltzmann transport, 2 runs (8 atoms, 4 bands): 3 s (50 irreducible k-points) and 3 s (153 irreducible k-points) on 4 vCPUs (Intel Xeon).", "Together these used 10 vCPU-minutes."]}}